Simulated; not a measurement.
{"material": "amorphous SiO₂/largely crystalline HfO₂ with an oxide layer of 50% Hg and 50% La", "family": "dipole layers between amorphous silica and largely crystalline hafnia", "design": {"dopant": "La", "codopant": "Hg", "share": 50}, "added_cations_1e14_per_cm2": {"Hg": 3.63, "La": 3.63}, "method": "Learned potentials made this structure. NEP89 quenched the two films, and PET-MAD relaxed them, and then, with every mass set to 25 u, melted the middle of the stack at 5000 K, held it at 3200 K for 4.5 ps, cooled it to 1400 K in 9 ps and then to 100 K, and relaxed it. r²SCAN at 500 eV (PAW, Γ point, dipole correction) then relaxed it for up to 12 steps, towards 0.12 eV/Å. Atoms tagged 0 stayed where the potentials put them, and those tagged 2 moved as one body. The undoped stacks' and crystalline oxides' values were calculated beforehand in the DFT code, with the same PAW files. A threshold shift is the vacuum step of a blank, which is the same stack with a layer of HfO₂, less this stack's.", "check_against_measurements": "This method missed its check: for six elements, differences between mean shifts were 0.32 V off, where 0.25 was allowed and predicting no change gives 0.44. That supports a large change's direction, and not its size. The other quantities are unchecked. No measured shift was compared for Hg.", "limits": "There is no silicon channel, gate metal or fixed charge, and the layer was put at the interface by hand. The potentials have no explicit long-range electrostatics. PET-MAD's energies favour large dipoles more than r²SCAN's do, so it probably exaggerates differences between layers. The slab's free faces can set its gap. The melt's height is fixed by an assumed volume for each oxide, which the added thickness mostly repeats.", "note": "This is one small glass. Its step scatters from glass to glass by 0.6 to 1.2 V, depending on the layer, so only the mean of many is a prediction. A state's shares are as the DFT code divides it among the atoms, and another division would give other shares.", "zero_of_the_shifts": "The blank only adds HfO₂ to HfO₂, which should shift nothing, yet its vacuum step lies 0.26 ± 0.05 V from that of the stack with no layer, for an unknown cause. So the zero of these shifts is unsure by about that much, and those from the blank were mostly more negative than the measured ones.", "r2SCAN": {"vacuum_step_hafnia_less_silica_eV": -1.688, "slab_gap_eV": 1.728, "highest_filled_state_shares": {"O": 0.8, "Si": 0.02, "Hf": 0.02, "Hg": 0.16, "La": 0.01}, "lowest_empty_state_shares": {"O": 0.45, "Si": 0.01, "Hf": 0.03, "Hg": 0.49, "La": 0.01}, "threshold_shift_V": 0.069, "largest_force_left_eV_per_angstrom": 1.085, "dopants": {"Hg": {"effective_coordination_number": 2.79, "oxygen_bond_angstrom": 2.163, "share_of_its_oxygens_on_Si": 0.55, "share_of_its_oxygens_on_Hf": 0.36}, "La": {"effective_coordination_number": 4.43, "oxygen_bond_angstrom": 2.358, "share_of_its_oxygens_on_Si": 0.56, "share_of_its_oxygens_on_Hf": 0.38}}, "Si_O_Si_bridges": 39, "oxygens_on_one_Si": 18, "O_O_bonds": 0}, "structure_from_the_learned_potentials": {"cell_angstrom": [10.5, 10.5, 30.0], "elements": "O O O O O O Si Si O Si Si O Si Si O O O Si O O O O O Si O Si O O O O O O Si O O Si Si Si O Si O O O O Si O O O Si O O Si Si Si O Si O O O Si O Si O O O Si O O O Si O O O Hf O Hf O O Hf O O O O O Hf Hf O O O O O O Hf O Hf O O O O Hf O O O O O O Hf Hf Hf Hf O O Hf O O O Hf Hf O O O Hf O O O Hf Hf Hf O Hf O O O Hf Hf O O Hf O O O O O Hf Hg O O O O O O O La O La Hg Hg La O Hg O La", "tags": "010010110101110000001111100001100101110110010101000011100010001111111111211221122212122212112112111122211112121122222122212122222121121112112111111111111111111111", "positions_angstrom": [[6.141, 8.973, 7.704], [8.551, 5.792, 12.649], [9.391, 1.949, 9.464], [10.166, 5.298, 6.658], [0.863, 7.728, 10.236], [6.963, 2.756, 8.816], [8.335, 3.211, 9.623], [4.405, 0.039, 14.626], [1.742, 6.793, 5.886], [4.303, 8.817, 10.922], [8.683, 5.002, 7.264], [9.067, 0.438, 11.461], [7.438, 4.768, 12.133], [1.062, 6.663, 17.509], [5.403, 3.307, 6.858], [3.148, 7.397, 8.062], [1.824, 9.548, 8.387], [3.17, 6.574, 6.658], [3.683, 3.306, 8.836], [4.172, 9.455, 9.453], [4.278, 1.143, 15.824], [0.953, 10.096, 13.09], [8.103, 9.063, 12.985], [3.879, 3.098, 10.488], [4.667, 7.24, 10.733], [0.199, 6.823, 6.408], [8.494, 9.266, 6.98], [4.538, 7.1, 5.93], [6.724, 8.22, 5.408], [4.945, 1.896, 10.882], [2.539, 2.813, 11.325], [7.877, 6.436, 7.042], [0.592, 8.653, 8.974], [1.03, 4.768, 12.363], [10.077, 9.801, 9.457], [9.064, 0.421, 9.892], [2.169, 9.036, 13.313], [3.615, 9.202, 19.548], [7.638, 0.006, 9.218], [8.247, 0.134, 12.804], [2.225, 6.851, 16.438], [3.407, 5.007, 6.91], [8.854, 4.558, 8.837], [0.877, 2.238, 13.243], [5.357, 8.448, 6.347], [6.676, 5.764, 11.029], [4.016, 9.436, 6.689], [4.368, 0.925, 13.243], [8.147, 7.855, 6.198], [7.968, 3.675, 6.578], [6.979, 1.038, 6.871], [7.304, 10.127, 7.692], [5.428, 0.827, 12.029], [5.237, 5.761, 10.334], [0.722, 0.807, 15.474], [4.506, 4.257, 7.825], [0.11, 7.644, 7.81], [5.345, 5.358, 8.738], [9.205, 0.836, 13.924], [3.329, 9.028, 8.137], [9.567, 7.525, 5.43], [6.842, 2.643, 7.206], [8.031, 3.551, 11.171], [5.128, 8.628, 19.662], [3.064, 8.968, 11.934], [0.346, 0.87, 13.921], [4.368, 4.572, 10.994], [5.67, 9.571, 14.824], [5.484, 9.741, 11.552], [1.838, 3.43, 12.691], [1.565, 7.583, 13.586], [3.076, 9.576, 14.558], [10.374, 3.585, 24.59], [8.075, 6.584, 17.108], [1.101, 7.885, 18.604], [10.373, 10.275, 23.064], [5.123, 9.157, 22.777], [6.848, 5.31, 20.903], [5.164, 6.77, 20.522], [5.122, 6.435, 22.578], [5.124, 3.905, 22.768], [6.871, 3.586, 24.587], [10.347, 2.55, 20.564], [8.623, 9.16, 22.771], [5.31, 1.451, 20.321], [6.873, 5.024, 23.058], [10.375, 6.391, 24.529], [10.371, 1.142, 24.541], [5.271, 2.965, 18.83], [1.622, 9.155, 22.772], [10.421, 5.268, 20.901], [3.515, 2.477, 20.551], [1.622, 7.683, 24.161], [6.691, 8.052, 17.52], [3.549, 4.059, 19.044], [8.624, 3.91, 22.775], [10.427, 7.891, 20.848], [10.126, 6.346, 16.92], [7.971, 6.865, 15.242], [7.034, 9.238, 19.121], [5.131, 1.184, 22.58], [8.623, 6.437, 22.575], [3.37, 8.831, 24.592], [6.93, 0.035, 20.968], [3.269, 5.345, 20.876], [0.032, 3.116, 17.128], [6.886, 4.166, 19.15], [1.623, 2.436, 24.166], [8.743, 6.713, 20.498], [5.122, 7.684, 24.164], [1.73, 3.004, 19.034], [8.721, 0.064, 18.963], [10.375, 5.022, 23.058], [3.374, 6.388, 24.533], [1.627, 6.432, 22.575], [10.371, 8.832, 24.588], [3.373, 10.269, 23.063], [10.376, 9.384, 19.349], [6.872, 6.392, 24.532], [6.873, 8.833, 24.59], [8.624, 1.19, 22.58], [1.636, 1.513, 20.439], [1.625, 3.903, 22.771], [8.486, 2.882, 18.914], [3.374, 3.582, 24.588], [3.374, 5.021, 23.058], [8.622, 7.687, 24.16], [5.124, 2.438, 24.162], [3.376, 1.14, 24.533], [8.572, 1.467, 20.457], [1.619, 1.183, 22.583], [1.242, 0.349, 18.845], [5.064, 5.566, 18.98], [6.873, 10.275, 23.065], [10.314, 3.89, 18.962], [10.386, 0.055, 21.006], [6.956, 4.841, 17.147], [8.623, 2.437, 24.167], [6.883, 2.616, 20.758], [3.421, 10.445, 20.64], [6.877, 1.143, 24.54], [6.455, 4.401, 13.355], [8.692, 5.402, 18.969], [1.513, 6.606, 20.453], [8.838, 2.067, 16.442], [3.345, 9.422, 17.988], [2.945, 3.806, 13.883], [8.846, 8.032, 18.826], [1.462, 5.474, 18.666], [7.038, 7.767, 20.639], [3.079, 7.886, 20.406], [5.856, 0.394, 18.679], [2.135, 1.701, 16.895], [4.856, 6.452, 15.186], [10.492, 6.76, 12.058], [6.448, 1.104, 16.534], [2.363, 5.638, 14.739], [6.614, 7.523, 13.743], [3.452, 3.803, 17.065], [4.389, 7.993, 16.653], [6.893, 1.052, 12.662], [5.249, 4.26, 15.422]]}, "structure_after_r2SCAN": {"cell_angstrom": [10.5, 10.5, 30.0], "elements": "O O O O O O Si Si O Si Si O Si Si O O O Si O O O O O Si O Si O O O O O O Si O O Si Si Si O Si O O O O Si O O O Si O O Si Si Si O Si O O O Si O Si O O O Si O O O Si O O O Hf O Hf O O Hf O O O O O Hf Hf O O O O O O Hf O Hf O O O O Hf O O O O O O Hf Hf Hf Hf O O Hf O O O Hf Hf O O O Hf O O O Hf Hf Hf O Hf O O O Hf Hf O O Hf O O O O O Hf Hg O O O O O O O La O La Hg Hg La O Hg O La", "tags": "010010110101110000001111100001100101110110010101000011100010001111111111211221122212122212112112111122211112121122222122212122222121121112112111111111111111111111", "positions_angstrom": [[6.141, 8.973, 7.704], [8.719, 5.875, 12.409], [9.391, 1.949, 9.464], [10.166, 5.298, 6.658], [0.92, 7.74, 10.245], [6.963, 2.756, 8.816], [8.345, 3.201, 9.587], [4.506, 0.238, 14.53], [1.742, 6.793, 5.886], [4.353, 8.818, 10.911], [8.683, 5.002, 7.264], [9.116, 0.439, 11.455], [7.576, 4.809, 12.024], [1.648, 6.499, 17.471], [5.403, 3.307, 6.858], [3.148, 7.397, 8.062], [1.824, 9.548, 8.387], [3.17, 6.574, 6.658], [3.683, 3.306, 8.836], [4.172, 9.455, 9.453], [4.482, 1.367, 15.67], [1.01, 10.038, 13.253], [8.225, 9.21, 13.168], [3.947, 3.065, 10.468], [4.669, 7.229, 10.74], [0.199, 6.823, 6.408], [8.494, 9.266, 6.98], [4.538, 7.1, 5.93], [6.724, 8.22, 5.408], [5.071, 1.889, 10.763], [2.68, 2.684, 11.41], [7.877, 6.436, 7.042], [0.592, 8.653, 8.974], [1.286, 4.569, 12.629], [10.077, 9.801, 9.457], [9.069, 0.419, 9.88], [2.313, 9.054, 13.364], [4.342, 8.995, 19.533], [7.638, 0.006, 9.218], [8.337, 0.242, 12.825], [2.768, 6.667, 16.372], [3.407, 5.007, 6.91], [8.854, 4.558, 8.837], [1.378, 2.099, 13.705], [5.357, 8.448, 6.347], [6.701, 5.764, 10.999], [4.016, 9.436, 6.689], [4.422, 0.962, 13.085], [8.147, 7.855, 6.198], [7.968, 3.675, 6.578], [6.979, 1.038, 6.871], [7.304, 10.127, 7.692], [5.532, 0.826, 11.914], [5.249, 5.755, 10.329], [0.542, 0.562, 15.698], [4.506, 4.257, 7.825], [0.11, 7.644, 7.81], [5.345, 5.358, 8.738], [9.316, 1.048, 13.887], [3.329, 9.028, 8.137], [9.567, 7.525, 5.43], [6.842, 2.643, 7.206], [8.089, 3.532, 11.146], [5.867, 8.468, 19.649], [3.151, 9.021, 11.968], [0.423, 0.817, 14.078], [4.391, 4.552, 10.998], [5.879, 9.86, 14.758], [5.581, 9.727, 11.499], [2.195, 3.272, 12.874], [1.802, 7.565, 13.643], [3.254, 9.676, 14.564], [11.063, 3.366, 24.549], [8.661, 6.424, 16.993], [1.819, 7.726, 18.55], [11.061, 10.056, 23.024], [5.812, 8.938, 22.736], [7.507, 5.1, 20.847], [5.866, 6.575, 20.504], [5.811, 6.216, 22.537], [5.812, 3.686, 22.727], [7.559, 3.367, 24.546], [10.912, 2.348, 20.444], [9.311, 8.941, 22.731], [5.977, 1.308, 20.339], [7.561, 4.805, 23.017], [11.064, 6.172, 24.489], [11.059, 0.923, 24.501], [5.894, 2.745, 18.807], [2.31, 8.936, 22.732], [11.098, 5.061, 20.862], [4.171, 2.262, 20.557], [2.31, 7.464, 24.121], [7.407, 7.959, 17.456], [4.192, 3.85, 19.078], [9.312, 3.691, 22.735], [11.139, 7.677, 20.823], [10.698, 6.266, 16.888], [8.577, 6.742, 15.139], [7.804, 8.966, 19.149], [5.819, 0.965, 22.54], [9.311, 6.218, 22.534], [4.058, 8.612, 24.551], [7.602, -0.162, 20.908], [3.933, 5.129, 20.827], [0.628, 3.186, 17.083], [7.478, 4.012, 19.036], [2.311, 2.217, 24.126], [9.442, 6.465, 20.473], [5.811, 7.465, 24.124], [2.367, 2.83, 19.03], [9.455, -0.164, 18.9], [11.063, 4.803, 23.018], [4.062, 6.17, 24.493], [2.316, 6.213, 22.535], [11.06, 8.613, 24.548], [4.061, 10.05, 23.023], [11.102, 9.168, 19.323], [7.56, 6.173, 24.492], [7.562, 8.614, 24.55], [9.312, 0.971, 22.54], [2.271, 1.304, 20.385], [2.313, 3.684, 22.731], [9.004, 2.536, 18.643], [4.062, 3.364, 24.548], [4.062, 4.802, 23.018], [9.31, 7.468, 24.119], [5.813, 2.219, 24.122], [4.064, 0.922, 24.492], [9.208, 1.235, 20.421], [2.307, 0.964, 22.543], [1.879, 0.204, 18.758], [5.734, 5.37, 18.957], [7.562, 10.056, 23.025], [10.955, 3.763, 18.918], [11.086, -0.142, 20.961], [7.524, 4.694, 17.073], [9.312, 2.218, 24.126], [7.587, 2.445, 20.705], [4.097, 10.239, 20.587], [7.566, 0.924, 24.5], [6.727, 4.49, 13.345], [9.315, 5.139, 18.931], [2.194, 6.406, 20.432], [9.435, 1.47, 16.871], [4.119, 9.292, 17.974], [3.426, 3.718, 13.884], [9.548, 7.802, 18.855], [2.0, 5.31, 18.631], [7.743, 7.541, 20.656], [3.807, 7.655, 20.328], [6.806, 0.312, 18.647], [2.456, 1.83, 16.756], [5.375, 6.407, 15.172], [10.856, 6.556, 12.047], [6.618, -0.04, 16.638], [2.785, 5.637, 14.558], [7.069, 7.383, 13.718], [3.994, 3.744, 17.106], [4.808, 7.802, 16.63], [6.956, 1.098, 12.629], [5.618, 4.116, 15.399]]}, "run_times": ["melt and quench of 2 cells with the learned potential PET-MAD, 64 runs (162 atoms): 2,483 to 5,645 s each on 4 vCPUs (AMD EPYC, Intel Xeon).", "r²SCAN relaxation, 117 runs (162 atoms): 129 to 1,489 s each on 16 vCPUs (AMD EPYC, Intel Xeon).", "HSE06 single point, 3 runs (162 atoms): 426 to 849 s each on 16 vCPUs (AMD EPYC, Intel Xeon)."]}